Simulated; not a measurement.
{"formula": "La4ZnGa2", "space_group": "R-3m", "property": "orbital make-up of the electronic states", "method": {"name": "r²SCAN, with Löwdin's projections of the states", "program": "our DFT code", "known_error": "In our tests on 61 crystals, our DFT code and VASP agreed within 0.05 eV on a centre and 1 point on a share nine times in ten, but another choice of orbitals often changes a share by 10 to 60% of itself, and typically moves a centre by 0.1 eV, or by 0.3 for an early metal's d and 0.7 for a metal's p."}, "notes": ["Our DFT code projects the states on free atoms' orbitals, made orthogonal by Löwdin's method, and our own script averages over energy, so counts and shares are approximate.", "A shell's centre is the mean energy of the middle 80% of its filled states, over all its element's atoms, and its marks are the means around their 10% and 90% points. Its count includes its share of the bonds, so a formally empty shell has one too.", "In our tests against measurement (in arXiv:1505.05245 and arXiv:2007.11150), r²SCAN put the d states of Zn and Cd 1.6 to 3.2 eV too high.", "Energies are from the Fermi level, and states are counted down to −12 eV, or −17 for La 5d, Zn 3d, Ga 4s and Ga 4p. A shell may have gaps between its marks, so its centre is a mean and needn't be a level. Weight in a distant band can pull a mark far out, and the centre too.", "Densities of states are of both spins, and are converged to about 5%, except beside narrow peaks and in dips. Those at the Fermi level are averaged over about 0.1 eV, so beside a steep edge they take in its tail.", "The rest of the states lies in shells that aren't named, such as most elements' outer s, or in no orbital, as between the atoms. Most metals' empty p shells aren't projected on, so their neighbours' counts and shares take in part of that weight.", "The d shell of La is wide enough to take in part of the neighbours' states, so its weight in the filled states and at the Fermi level can be too high.", "The f shell of La is empty in the free atom, so its count is mixed in from other states, and its weight in the filled states and at the Fermi level depends much on the projection."], "values": {"filled_shells": {"La 5d": {"electrons_per_atom": 2.2, "centre_eV": -1.45, "lower_mark_eV": -5.1, "upper_mark_eV": -0.2}, "La 4f": {"electrons_per_atom": 0.1, "centre_eV": -0.89, "lower_mark_eV": -3.4, "upper_mark_eV": -0.2}, "Zn 3d": {"electrons_per_atom": 9.9, "centre_eV": -7.31, "lower_mark_eV": -7.4, "upper_mark_eV": -7.3}, "Ga 4s": {"electrons_per_atom": 1.2, "centre_eV": -5.79, "lower_mark_eV": -6.3, "upper_mark_eV": -4.8}, "Ga 4p": {"electrons_per_atom": 2.2, "centre_eV": -1.21, "lower_mark_eV": -2.5, "upper_mark_eV": -0.4}}, "states_at_the_fermi_level_per_eV_per_atom": 0.92, "mean_states_per_eV_per_atom_in_ranges_from_the_fermi_level": {"−1.5 to 0 eV": 0.98, "−0.3 to 0 eV": 1.01, "0 to 0.3 eV": 0.87, "0 to 1.5 eV": 1.09}, "shares_at_the_fermi_level_percent": {"La 5d": 72, "Ga 4p": 16, "La 4f": 5, "Ga 4s": 1, "the rest": 6}, "states_at_the_fermi_level_per_eV_per_atom_of_its_element": {"La 5d": 1.16, "La 4f": 0.083, "Zn 3d": 0.01, "Ga 4s": 0.03, "Ga 4p": 0.51}}, "structure": {"cell": {"a": 5.281, "c": 25.559}, "sites": [["La", "6c", 0, 0, 0.1273], ["La", "6c", 0, 0, 0.3784], ["Zn", "3a", 0, 0, 0], ["Ga", "6c", 0, 0, 0.2513]], "relaxed_in": "r²SCAN", "starting_structure": "a calculated one from the Alexandria database"}, "ground_state": {"method": "r²SCAN", "program": "our DFT code", "energy_above_hull_meV_per_atom": 66, "magnetic_order": "none"}, "notes_on_the_results": {"notes": ["Within 1.5 eV of the Fermi level the density of states, per eV and atom and averaged over about 0.1 eV, is highest (1.96) at +1.15 eV. Within 1.5 eV of the Fermi level it is lowest (0.53) at +0.75 eV."]}, "run_times": {"this_property": ["Our DFT code, r²SCAN single point with density of states (7 atoms, 8×8×8 k-mesh, 15×15×15 k-mesh for the density of states): 16 s on 16 vCPUs (AMD EPYC)."]}}